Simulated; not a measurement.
{"formula": "Nb2PtS5", "space_group": "C2/m", "property": "relaxed structure and formation energy", "method": {"name": "r²SCAN", "program": "dft", "known_error": "On compounds other than oxides and halides in our tests, it missed measured formation enthalpies by 0.06 eV per atom and volumes by 1.6% on average. Its competing phases and elements may have used any of our builds. Put on one zero, their energies agreed within 0.13 meV per atom in nine of ten, but about one magnetic run in fifty ended in another state."}, "notes": ["A learned potential took the relaxation's first steps, and DFT finished it. No distortion of lower symmetry was looked for, except any that an order of spins or orbitals brings, so the crystal may be unstable against one.", "The values with spin–orbit coupling rest on a further run, with no atom moved. All the others leave it out.", "The hull is built from a list of measured and predicted phases of these elements, in the same method. Most of those were relaxed by a learned potential and then loosely by DFT, which in a few left the potential's cell as it was.", "In our tests the cohesive energies of 22 transition metals missed by 0.4 eV per atom on average, and a compound carries its elements' errors in proportion.", "A label such as Pt1 counts that element's sites, in the structure's order.", "The formation energy is relative to fcc Pt, bcc Nb and orthorhombic S₈.", "Our list of phases has no other structure of this formula, so none was compared."], "caution": "Some of these results are doubtful; see the notes after them.", "values": {"formation_energy_eV_per_atom": -1.028, "energy_above_hull_meV_per_atom": 35, "cohesive_energy_eV_per_atom": 5.19, "band_gap_eV": 0.0, "states_at_fermi_level_per_eV_per_atom": 0.12, "unenhanced_sommerfeld_coefficient_mJ_per_K2_per_mol_of_atoms": 0.29, "density_g_per_cm3": 5.88, "volume_Å3_per_atom": 19.1, "magnetic_order": "none", "formation_energy_with_spin_orbit_eV_per_atom": -1.021, "band_gap_with_spin_orbit_eV": 0.0, "states_at_fermi_level_with_spin_orbit_per_eV_per_atom": 0.12, "dimensions_of_bonding": 3, "is_polar": false, "nearest_neighbours_Å": {"Pt–S": 2.33, "Nb–S": 2.45}, "neighbours": {"Pt1": "4 S (2 at 2.33 and 2 at 2.34 Å) and 4 Nb at 3.18 Å [PtS₄ square, angles 84 to 96°]", "Pt2": "4 S at 2.38 Å and 2 Nb at 3.05 Å [PtS₄ square]", "Nb1": "7 S at 2.47 to 2.81 Å, 1 Pt at 3.05 Å and 4 Nb (2 at 3.31 and 2 at 3.33 Å)", "Nb2": "6 S (1 at 2.45, 1 at 2.46 and 4 at 2.47 Å), 2 Pt at 3.18 Å and 4 Nb (2 at 3.31 and 2 at 3.33 Å) [NbS₆ trigonal prism]", "S1 and S2": "1 Pt at 2.33 to 2.34 Å and 2 Nb at 2.47 Å", "S3 and S5": "3 Nb at 2.45 to 2.48 Å", "S4": "2 Pt at 2.38 Å (88° apart) and 3 Nb (2 at 2.66 and 1 at 2.81 Å)"}, "shortest_distances_of_other_pairs_Å": {"Pt–Pt": 3.31}, "lowest_mixture_of_other_formulas": [{"formula": "Nb2Pt3S8", "space_group": "Pbam", "share_of_atoms": 0.542, "formation_energy_eV_per_atom": -0.875, "structure_is_by_analogy": true}, {"formula": "Nb3S5", "space_group": "P1", "share_of_atoms": 0.298, "formation_energy_eV_per_atom": -1.31, "structure_is_from": "the Materials Project"}, {"formula": "Nb25S48", "space_group": "Cm", "share_of_atoms": 0.16, "formation_energy_eV_per_atom": -1.236, "structure_is_from": "the Materials Project"}], "energy_above_that_mixture_meV_per_atom": 35}, "structure": {"cell": {"a": 12.267, "b": 3.31, "c": 16.026, "beta": 110.07}, "sites": [["Pt", "2a", 0, 0, 0], ["Pt", "2c", 0, 0, 0.5], ["Nb", "4i", 0.1343, 0, 0.3711], ["Nb", "4i", 0.4389, 0, 0.8206], ["S", "4i", 0.0915, 0, 0.8939], ["S", "4i", 0.1696, 0, 0.1239], ["S", "4i", 0.2626, 0, 0.6889], ["S", "4i", 0.3599, 0, 0.4977], ["S", "4i", 0.4795, 0, 0.2996]], "relaxed_in": "r²SCAN", "before_relaxation": {"source": "a guess, made by putting other elements into another crystal's structure, and relaxing or resizing it with learned potentials", "space_group": "C2/m", "cell": {"a": 12.37, "b": 3.307, "c": 15.616, "beta": 106.43}, "sites": [["Pt", "2a", 0, 0, 0], ["Pt", "2c", 0, 0, 0.5], ["Nb", "4i", 0.1374, 0, 0.3715], ["Nb", "4i", 0.4344, 0, 0.8237], ["S", "4i", 0.0849, 0, 0.8849], ["S", "4i", 0.17, 0, 0.113], ["S", "4i", 0.2625, 0, 0.6949], ["S", "4i", 0.3581, 0, 0.4947], ["S", "4i", 0.4882, 0, 0.3049]]}}, "notes_on_the_results": {"notes": ["The states at the Fermi level are averaged over about 0.1 eV. Its bands overlap so little that this average may be what gives it most of them, so they and the Sommerfeld coefficient are only rough.", "Through its 4 S, Pt1 shares edges with 4 Nb. Through its 4 S, Pt2 shares edges with 2 Pt and 2 Nb, and corners with 8 Nb. Through its 7 S, Nb1 shares faces with 2 Nb, edges with 1 Pt and 4 Nb, and corners with 4 Pt. Through its 6 S, Nb2 shares edges with 2 Pt and 4 Nb.", "No lower state came from starting with parallel spins.", "It has no gap, as the valence and conduction bands overlap, by at least 0.04 eV.", "With spin–orbit coupling it has no gap, as the valence and conduction bands overlap by at least 0.02 eV. Without it there is none, as they overlap by at least 0.04 eV. The two overlaps come from different k-points, so a change in them needn't all be the coupling's.", "Its bands, in r²SCAN, touch or overlap only slightly, and that functional can close a real gap."]}, "run_times": {"relaxation_and_ground_state": ["The learned potential PET-MAD, first guess at the structure, which DFT may not use (16 atoms): 13 s on 4 vCPUs (Intel Xeon).", "r²SCAN single point (16 atoms, 40 k-points, spin-polarised): 19 s on 4 vCPUs (AMD EPYC).", "r²SCAN single point, 4 runs (16 atoms): from 10 s to 17 s (both of those: 144 k-points, spin-polarised, light settings) on 16 vCPUs, summing to 57 s.", "r²SCAN relaxation (16 atoms, 144 k-points, 6 steps): 15 s on 16 vCPUs (AMD EPYC).", "r²SCAN single point with band energies, 3 runs (16 atoms, 144 k-points): from 8 s (bands at 30 k-points) to 30 s (bands at 236 k-points) on 16 vCPUs, summing to 52 s.", "r²SCAN single point with density of states (16 atoms, 100 k-points, 800-point k-mesh for the density of states): 27 s on 16 vCPUs (Intel Xeon).", "r²SCAN+SOC single point with density of states (16 atoms, 100 k-points, 800-point k-mesh for the density of states): 6.5 min on 16 vCPUs (Intel Xeon).", "r²SCAN+SOC single point with band energies (16 atoms, 100 k-points, bands at 13 k-points): 25 s on 16 vCPUs (Intel Xeon).", "Together these used 2.5 vCPU-hours."]}}